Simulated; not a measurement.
{"formula": "LiRhH3", "space_group": "Pm-3m", "property": "plasma frequency and Fermi velocity", "method": {"name": "r²SCAN", "program": "The DFT code and BoltzTraP2 26.3.1", "known_error": "In our tests on 28 metals, its plasma frequencies missed the measured ones by 13% in the median and were mostly too high, most of all in the magnets Fe and FeSn, at 1.7 and 2.6 times the measured."}, "notes": ["BoltzTraP2 interpolated the bands from 182 irreducible k-points. The sums over the Fermi surface are at 300 K, without spin–orbit coupling. The plasma frequency is Drude's, unscreened. All electrons are taken to have one mean free path λ, which isn't calculated. Correlations that make electrons heavier are left out."], "values": {"plasma_frequency_eV": 6.58, "rms_fermi_velocity_1e5_m_per_s": 10.2, "resistivity_times_mean_free_path_1e-16_ohm_m2": 11.6}, "structure": {"cell": {"a": 3.399}, "sites": [["Li", "1a", 0, 0, 0], ["Rh", "1b", 0.5, 0.5, 0.5], ["H", "3c", 0, 0.5, 0.5]], "relaxed_in": "r²SCAN", "starting_structure": "a calculated one, made by putting other elements into a structure from the Materials Project or the Crystallography Open Database and relaxing it with the learned potential PET-OMat"}, "ground_state": {"method": "r²SCAN", "program": "dft", "energy_above_hull_meV_per_atom": 0, "magnetic_order": "none"}, "notes_on_the_results": {"notes": ["On their own k-mesh, these sums have 0.12 states per eV and atom at the Fermi level."]}, "run_times": {"this_property": ["r²SCAN single point with band energies, 3 runs (5 atoms, 1,024 k-points): from 3 s (bands at 320 k-points) to 5 s (bands at 182 k-points) on 4 vCPUs, summing to 12 s.", "BoltzTraP2, band interpolation and Boltzmann transport, 2 runs (5 atoms, 2 bands): 5 s (85 irreducible k-points) and 5 s (182 irreducible k-points) on 4 vCPUs (AMD EPYC).", "Together these used 88 vCPU-seconds."]}}